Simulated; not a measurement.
{"compound": "AsF5", "formula": "AsF5", "g_per_mol": 169.9, "smiles": "F[As](F)(F)(F)F", "crystal": "The start is a measured structure (Koehler et al., 1989, Zeitschrift fuer Anorganische und Allgemeine Chemie 575 55; COD 1540289). As it's used here, it's in P6_3/mmc and is made of molecules, with 2 AsF5 in a primitive cell.", "method": "Plane-wave PAW DFT in VASP 6.6.1, at 520 eV, without spin–orbit coupling. rev-vdW-DF2 relaxed the crystal, with its cell and in its starting symmetry unless a mode at Γ proved clearly unstable, and the free molecule. r²SCAN-D4, r²SCAN+rVV10 and, in all but the dearest crystals, PBE0-D4 are single points on those structures. The compound is taken to stay this crystal and to evaporate whole: melting, other crystal forms, the loss of a ligand and decomposition weren't calculated, so a value doesn't show that it can be sublimed. Each molecule is in a cube that keeps it over 9 Å from its images, with a dipole correction. The crystal's k-mesh is 3×3×3 for its energies, in a primitive cell of 5.8×5.8×6.4 Å. PBE0's exact exchange is cut off at 7 Å in both phases. No larger or smaller molecule was tried in the vapour. Every method shares rev-vdW-DF2's harmonic vibrations. The crystal has no thermal expansion or disorder, which overstates the entropy of sublimation and the pressure. The gas is ideal, with one conformer and any mirror image. Above its melting point the real pressure is the liquid's, which is lower. The vibrations come from finite differences, of 0.015 Å in the gas and 0.015 Å in the crystal, in a cell of 96 atoms at one k-point, with Phonopy and no dipole–dipole correction. Imaginary modes count as real, and none as under 8 cm⁻¹.", "known_errors": ["In a check against measurements, rev-vdW-DF2 met our marks for enthalpies and temperatures, but missed our mark for changes between like compounds. They're mostly halides, carbonyls, cyclopentadienyls and β-diketonates, with no amide or alkoxide. Some vibrations, single points and gases' shapes were redone after its first scores.", "On 69 measured crystals the enthalpy's mean error was 13% in rev-vdW-DF2, 13% in r²SCAN-D4, 19% in r²SCAN+rVV10 and 11% in PBE0-D4, with biases of +8%, +3%, +17% and +3%. Part of that is the measurements', as two of one compound differ by 13% on average, in the 39 that have several. In rev-vdW-DF2 the change between 92 like pairs was off by 14 kJ/mol (81% of its mean size), with the right sign in 40 of the 53 changes of 10 kJ/mol or more.", "On 29, the kelvins at which a measured pressure is reached were off by 8%, 12%, 8% and 12%, in that order of methods, and the pressures by a mean 1.0, 1.6, 1.0 and 1.7 powers of ten. For the 16 metal-organics, hypothetical packings included, log10 of the calculated pressure over the measured one averaged +1.2, +1.9, +0.1 and +2.4, and 9 M(acac)3's entropies of sublimation were 12 to 20% too high, which r²SCAN+rVV10's high enthalpies offset.", "Hypothetical packings were off by 24% in 25 enthalpies and 15% in 6 temperatures, in rev-vdW-DF2. The worst temperature, ZrBr4's, was off by -44%.", "A second DFT program, our DFT code, repeated 44 early crystals' static energies on the same structures. It differed by a mean 1.5% in r²SCAN+rVV10, but was always lower in rev-vdW-DF2: by 4 to 7% for compounds with carbon, and by up to 18% for halides.", "In small crystals, 680 eV (six tested) or finer grids (five) moved the static energies by 0.6% at most. Another 3 Å on the least vacuum and the mesh's least repeat (eleven) moved them by up to 0.3%, or 2% in SbI3. A larger cell for the vibrations moved six crystals' entropies by up to 1.6%, and their lowest optical modes by up to 7%, but in 39 whose first cell had forces of over 0.04 eV/Å it moved the entropy by up to 6%, and in 17 of those a low mode by 10 to 58%. ", "For a random 30 early molecules of over 35 atoms, a longer search of the gas's shapes, from another seed, gained at most 0.6 kJ/mol (0.3% of the static energy). "], "spin": {"net_unpaired_electrons": "0", "about": "No other spin of the crystal's own molecule was calculated."}, "sublimation": [{"change": "AsF5, crystal → AsF5, gas", "static_energy_kJ_per_mol": {"rev-vdW-DF2": 34.7, "r²SCAN-D4": 40.6, "r²SCAN+rVV10": 45.7, "PBE0-D4": 38.2, "range": "11.0 kJ/mol, 28% of their mean size"}, "enthalpy_at_298_K_kJ_per_mol": {"rev-vdW-DF2": 29.7, "r²SCAN-D4": 35.6, "r²SCAN+rVV10": 40.7, "PBE0-D4": 33.2, "range": "11.0 kJ/mol, 32% of their mean size"}, "entropy_at_298_K_and_1_bar_J_per_mol_K": 140, "zero_point_change_kJ_per_mol": -1.5}], "vapour_pressure_over_the_crystal": {"°C": [-175, -125, -75, 25], "log10_Pa": {"r²SCAN-D4": [-7.4, -0.5, 2.8, 6.1], "r²SCAN+rVV10": [-10.1, -2.3, 1.5, 5.2], "PBE0-D4": [-6.1, 0.3, 3.5, 6.5]}, "K_at_which_it_is_133_Pa_(1_Torr)": {"rev-vdW-DF2": 156, "r²SCAN-D4": 185, "r²SCAN+rVV10": 210, "PBE0-D4": 173, "range": "54 K, 30% of their mean size"}}, "parts_of_the_first_static_energy_kJ_per_mol": {"parting_the_rigid_molecules_in_rev-vdW-DF2": 35.1, "their_relaxing_in_the_gas_in_rev-vdW-DF2": -0.5, "the_D4_term_of_r²SCAN-D4": 18.6, "the_D4_term_of_PBE0-D4": 35.7}, "in_rev-vdW-DF2": {"mean_bonds_Å": {"measured": {"As–F": 1.67}, "relaxed_crystal": {"As–F": 1.728}, "gas": {"As–F": 1.728}}, "crystal": {"density_g_per_cm3": 3.079, "short_contacts_between_molecules_Å": {"F···F": 2.8, "As···F": 3.62}, "lowest_optical_modes_at_Γ_cm-1": "13 13 38 42 42 45 45 49 49 123 123 148", "space_group": "P6_3/mmc", "hall_symbol": "-P 6c 2c", "cell_Å_and_degrees": [5.767, 5.767, 6.363, 90.0, 90.0, 120.0], "fractional_sites": "As 0.3333 0.6667 0.2500; F 0.3333 0.6667 0.9748; F 0.1618 0.3236 0.2500"}, "gas": {"AsF5": {"search": "The learned potential OrbMol-v2 relaxed 8 shaken starts, with any groups turned, and no other isomer tried. DFT relaxed the shape that it has in the crystal's start, and the potential's lowest. They ended within 0.3 kJ/mol.", "dipole_D": 0.0, "symmetry_within_0.3_Å": {"symmetry_number": 6}, "lowest_modes_cm-1": "113 113 327 327 344 344 358 602 666 724 740 740", "structure_Å": "As 0.000 0.000 0.000; F -1.001 -0.878 1.119; F 1.001 0.878 -1.119; F 0.180 -1.420 -0.953; F -1.298 1.085 -0.310; F 1.118 0.335 1.263"}}}, "run_times": ["r²SCAN single point on a molecule, to choose its spin, in VASP (6 atoms): 38 s on 16 vCPUs (AMD EPYC).", "rev-vdW-DF2 relaxation of a crystal and its cell in VASP (12 atoms): 129 s on 16 vCPUs (AMD EPYC).", "rev-vdW-DF2 force constants of a crystal by finite differences in VASP (96 atoms): 521 s on 16 vCPUs (AMD EPYC).", "phonons and free energies from the force constants, in Phonopy (12 atoms): 3 s on 4 vCPUs (AMD EPYC).", "single points on a crystal, up to r²SCAN+rVV10, in VASP (12 atoms): 43 s on 16 vCPUs (AMD EPYC).", "single points on a crystal, up to PBE0, in VASP (12 atoms): 381 s on 16 vCPUs (Intel Xeon).", "rev-vdW-DF2 single point on a molecule in its crystal's shape, in VASP (6 atoms): 57 s on 16 vCPUs (Intel Xeon).", "a search of a molecule's shapes, with the learned potential OrbMol-v2 (6 atoms): 13 s on 8 vCPUs (AMD EPYC).", "rev-vdW-DF2 relaxation of a molecule in VASP, 2 runs (6 atoms): 322 to 376 s each on 16 vCPUs (AMD EPYC).", "rev-vdW-DF2 force constants of a molecule by finite differences in VASP (6 atoms): 556 s on 16 vCPUs (AMD EPYC).", "single points on a molecule, up to r²SCAN+rVV10, in VASP (6 atoms): 149 s on 16 vCPUs (AMD EPYC).", "single points on a molecule, up to PBE0, in VASP (6 atoms): 106 s on 16 vCPUs (AMD EPYC)."]}